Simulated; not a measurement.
{"formula": "La4Bi3Sb", "space_group": "P2/c", "property": "relaxed structure and formation energy", "method": {"name": "r²SCAN+rVV10", "program": "dft"}, "notes": ["A learned potential took the relaxation's first steps, and DFT finished it. No distortion of lower symmetry was looked for, except any that an order of spins or orbitals brings, so the crystal may be unstable against one.", "The hull is built from a list of measured and predicted phases of these elements, in the same method. Most of those were relaxed by a learned potential and then loosely by DFT, which in a few left the potential's cell as it was.", "Without spin–orbit coupling, which lowers free atoms of Tl, Pb, Bi and Po, the cohesive energy is too high.", "The states at the Fermi level are averaged over about 0.1 eV.", "A label such as La1 counts that element's sites, in the structure's order.", "The formation energy is relative to double hcp La, rhombohedral Bi and rhombohedral Sb.", "Our list of phases has no other structure of this formula, so none was compared."], "values": {"formation_energy_eV_per_atom": -1.358, "energy_above_hull_meV_per_atom": 1, "cohesive_energy_eV_per_atom": 4.78, "band_gap_eV": 0.0, "states_at_fermi_level_per_eV_per_atom": 0.07, "unenhanced_sommerfeld_coefficient_mJ_per_K2_per_mol_of_atoms": 0.17, "density_g_per_cm3": 7.53, "volume_Å3_per_atom": 35.95, "magnetic_order": "none", "formation_energy_with_spin_orbit_eV_per_atom": -1.355, "band_gap_with_spin_orbit_eV": 0.0, "states_at_fermi_level_with_spin_orbit_per_eV_per_atom": null, "dimensions_of_bonding": 3, "is_polar": false, "nearest_neighbours_Å": {"La–Sb": 3.28, "La–Bi": 3.3}, "neighbours": {"La1": "1 Sb at 3.28 Å and 5 Bi (3 at 3.30, 1 at 3.31 and 1 at 3.32 Å)", "La2": "2 Sb at 3.28 Å and 4 Bi (2 at 3.30 and 2 at 3.32 Å)", "Bi1": "6 La (2 at 3.30 and 4 at 3.32 Å) [octahedron]", "Bi2": "6 La (4 at 3.30 and 2 at 3.32 Å) [octahedron]", "Bi3": "6 La (4 at 3.30 and 2 at 3.31 Å) [octahedron]", "Sb": "6 La at 3.28 Å [octahedron]"}, "lowest_mixture_of_other_formulas": [{"formula": "LaBi", "space_group": "Fm-3m", "share_of_atoms": 0.75, "formation_energy_eV_per_atom": -1.305, "structure_is_from": "the Materials Project"}, {"formula": "LaSb", "space_group": "Fm-3m", "share_of_atoms": 0.25, "formation_energy_eV_per_atom": -1.52, "structure_is_from": "the Materials Project"}], "energy_above_that_mixture_meV_per_atom": 1}, "structure": {"cell": {"a": 8.084, "b": 9.337, "c": 8.084, "beta": 109.47}, "sites": [["La", "4g", 0.2511, 0.1268, 0.0018], ["La", "4g", 0.2532, 0.3767, 0.4996], ["Bi", "2e", 0, 0.1252, 0.25], ["Bi", "2e", 0, 0.6249, 0.25], ["Bi", "2f", 0.5, 0.8748, 0.25], ["Sb", "2f", 0.5, 0.3752, 0.25]], "relaxed_in": "r²SCAN+rVV10", "before_relaxation": {"source": "a calculated one from the Alexandria database", "space_group": "P2/c", "cell": {"a": 8.114, "b": 9.379, "c": 8.112, "beta": 109.49}, "sites": [["La", "4g", 0.2514, 0.1271, 0.0023], ["La", "4g", 0.2537, 0.3772, 0.4995], ["Bi", "2e", 0, 0.1251, 0.25], ["Bi", "2e", 0, 0.625, 0.25], ["Bi", "2f", 0.5, 0.8747, 0.25], ["Sb", "2f", 0.5, 0.3753, 0.25]]}}, "notes_on_the_results": {"notes": ["The values with spin–orbit coupling rest on a further run, with no atom moved. All the others leave it out. Its states at the Fermi level have no value with spin–orbit coupling, since the further runs, on their own k-points, don't agree well enough with the ground state.", "The relaxed crystal is itself among the listed phases, one from Alexandria.", "No lower state came from starting with parallel spins.", "It has no gap, as the valence and conduction bands overlap, by at least 0.24 eV.", "With spin–orbit coupling it has no gap, as the valence and conduction bands overlap by at least 0.50 eV. Without it there is none, as they overlap by at least 0.24 eV. The two overlaps come from different k-points, so a change in them needn't all be the coupling's."], "on_the_method": {"known_error": "On compounds with a large volume per atom in our tests, it missed measured formation enthalpies by 0.06 eV per atom and volumes by 1.7% on average. Its competing phases and elements may have used any of our builds. Put on one zero, their energies agreed within 0.13 meV per atom in nine of ten, but about one magnetic run in fifty ended in another state."}}, "run_times": {"relaxation_and_ground_state": ["The learned potential PET-MAD, first guess at the structure, which DFT may not use (16 atoms): 19 s on 4 vCPUs (AMD EPYC).", "r²SCAN+rVV10 single point (16 atoms, 16 k-points, spin-polarised): 27 s on 4 vCPUs (AMD EPYC).", "r²SCAN+rVV10 single point, 3 runs (16 atoms, 60 k-points, light settings): from 9 s to 18 s (spin-polarised) on 16 vCPUs (AMD EPYC), summing to 45 s.", "r²SCAN+rVV10 relaxation, 2 runs (16 atoms): 26 s (160 k-points, 2 steps) and 28 s (72 k-points, 5 steps) on 16 vCPUs (AMD EPYC).", "r²SCAN+rVV10 single point with band energies, 2 runs (16 atoms, 72 k-points): 17 s (bands at 10 k-points) and 69 s (bands at 120 k-points) on 16 vCPUs (AMD EPYC).", "r²SCAN+rVV10 single point with density of states (16 atoms, 36 k-points, 288-point k-mesh for the density of states): 31 s on 16 vCPUs (AMD EPYC).", "r²SCAN+rVV10+SOC single point with density of states (16 atoms, 36 k-points, 288-point k-mesh for the density of states): 1.7 min on 16 vCPUs (AMD EPYC).", "r²SCAN+rVV10+SOC single point with band energies (16 atoms, 36 k-points, bands at 14 k-points): 59 s on 16 vCPUs (AMD EPYC).", "Together these used 1.7 vCPU-hours."]}}